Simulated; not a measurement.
{"formula": "ZnGa2Se4", "space_group": "P-42m", "property": "point defect", "of": {"defect": "interstitial H"}, "method": {"name": "HSE06 supercell at one k-point, with the atoms held where r²SCAN left them after a search in PBEsol, and corrected for its size", "program": "VASP 6.6.1, with our DFT code for the band gap and the permittivities, and pydefect 0.10.1 for the correction", "known_error": "Hydrogen's levels were 0.09 eV from measured ones on average in eight semiconductors."}, "notes": ["Charges from +1 to −1 were calculated, in a supercell of 56 atoms whose images lie 11.3 Å apart. There, at one mean-value k-point, away from Γ, VASP relaxed ten defect structures with PBEsol, and then, with r²SCAN, the best at each charge that the defect held. A relaxation stops, often at its first step in the second functional, once it is predicted to gain under 4 meV more in the first or 8 meV in the second, and that gain is counted. One that runs out of steps may have up to 50 meV left. The size correction (after Kumagai and Oba) uses a static permittivity of 9.9 to 10.2 by axis.", "Only its likeliest places were calculated, so a lower one may have been missed. Only the nearest neighbours are listed, so longer bonds may be left out.", "The remaining notes are on the crystal's structure and ground state.", "The gap in r²SCAN is typically 20 to 30% too narrow, by our tests."], "caution": "The crystal's structure or ground state is in some doubt; see the notes after the results.", "values": {"host_band_gap_eV": 2.17, "stable_charges": [1, -1], "transition_levels": [{"charges": "+1/-1", "above_valence_band_eV": 1.93, "below_conduction_band_eV": 0.25}]}, "structure": {"cell": {"a": 5.463, "c": 5.635}, "sites": [["Zn", "1a", 0, 0, 0], ["Ga", "2f", 0.5, 0, 0.5], ["Se", "4n", 0.2659, 0.2659, 0.2394]], "relaxed_in": "r²SCAN", "starting_structure": "a calculated one from the Alexandria database"}, "ground_state": {"method": "r²SCAN", "program": "our DFT code", "energy_above_hull_meV_per_atom": 9, "magnetic_order": "none"}, "notes_on_the_results": {"notes": ["VASP then ran HSE06 on three of the defect's structures and on the perfect cell, with the atoms held. Those are the states that were stable in r²SCAN or might become so, and the hybrid hasn't tested any other charge. The valence-band top is the perfect cell's highest level, moved by r²SCAN's step from its k-point to the true top, and the gap of 2.2 eV is HSE06's by our DFT code.", "As the Fermi level rises through the gap, the defect's charge goes from +1 to −1. (+1/−1) lies 1.93 eV above the valence-band top and 0.25 eV below the conduction-band bottom. It takes more than one electron at once (negative U), and there the charge 0 lies 0.22 eV higher by a hydrogen-like estimate.", "Counting from the valence-band top, the study from r²SCAN's energies, in the same gap, has (+1/−1) at 1.79 eV.", "At a charge of +1, it has 1 Se at 1.53 Å. At a charge of −1, it has 2 Ga at 1.76 Å.", "The remaining notes are on the crystal's structure and ground state.", "The crystal lies 9 meV per atom above another structure of this formula, one from the Materials Project in space group I-4."]}, "run_times": {"this_property": ["Our DFT code, r²SCAN single point (7 atoms, 54 k-points): 7 s on 4 vCPUs (Intel Xeon).", "Our DFT code, HSE06 single point with band energies, 2 runs (7 atoms, 54 k-points, bands at 1 k-point): 20 to 42 s each on 16 vCPUs.", "Our DFT code, r²SCAN single point with band energies (7 atoms, 108 k-points, bands at 4 k-points): 8 s on 4 vCPUs (Intel Xeon).", "Our DFT code, r²SCAN DFPT Γ-point phonons, permittivity and Born charges with their ground state (7 atoms, 5×5×5 k-mesh, further k-points of its own for the field's response): 29 s on 16 vCPUs (AMD EPYC).", "pydefect, finite-size charge corrections, 12 runs: 2 s each on 4 vCPUs, summing to 24 s.", "Its runs, timed or not, include those on the perfect crystal, and the semilocal search for the defect's structures."]}}